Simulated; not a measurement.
{"formula": "Li4(BH4)(NH2)3", "space_group": "I2_13", "property": "spin–orbit splittings at the band edges", "method": {"name": "r²SCAN with spin–orbit coupling", "program": "dft", "known_error": "In our tests on 11 semiconductors with no atom heavier than tellurium, r²SCAN's split-off energies were typically 5% under the measured ones (in Carrier and Wei, arXiv:cond-mat/0403409), while its gaps are usually too narrow, and its spin splittings have had only one test against measurement (Sakano et al., arXiv:1205.3005)."}, "notes": ["The bands, and so the gap, were made self-consistent with spin–orbit coupling, with no atom moved.", "The remaining notes are on the crystal's structure and ground state.", "The gap in r²SCAN is typically 20 to 30% too narrow, by our tests."], "caution": "The crystal's structure or ground state is in some doubt; see the notes after the results.", "structure": {"cell": {"a": 10.472}, "sites": [["Li", "8a", 0.267, 0.267, 0.267], ["Li", "12b", 0.7304, 0, 0.25], ["Li", "12b", 0.9676, 0, 0.25], ["B", "8a", 0.1385, 0.1385, 0.1385], ["N", "24c", 0.1104, 0.3675, 0.8475], ["H", "8a", 0.0713, 0.0713, 0.0713], ["H", "24c", 0.0547, 0.4468, 0.8568], ["H", "24c", 0.0721, 0.3346, 0.3689], ["H", "24c", 0.1056, 0.1324, 0.2501]], "relaxed_in": "r²SCAN", "starting_structure": "a measured one from the Crystallography Open Database"}, "values": {"r²SCAN_gap_without_the_coupling_eV": 4.25, "r²SCAN_gap_with_the_coupling_eV": 4.25, "valence_top_at": "H", "conduction_bottom_at": "Γ", "valence_spin_splitting_meV": 0, "conduction_spin_splitting_meV": 0, "conduction_spin_splitting_coefficient_α_eV_Å": "under 0.05"}, "ground_state": {"method": "r²SCAN", "program": "dft", "energy_above_hull_meV_per_atom": 5, "magnetic_order": "none"}, "notes_on_the_results": {"notes": ["Without the coupling, neither edge is a threefold level that lies clear of the other bands, so no split-off energy is given.", "Spins at the valence edge: the band's two branches lie within 1 meV of each other. At H the level is fourfold, or nearly, so no one linear coefficient describes it.", "Spins at the conduction edge: the band's two branches lie within 1 meV of each other. Near Γ they have no splitting that is linear in k, or one with a coefficient under 0.05 eV Å.", "The remaining notes are on the crystal's structure and ground state.", "Its volume ends 6% smaller than in the measured structure from which it began, which is beyond the usual error."]}, "run_times": {"this_property": ["r²SCAN+SOC single point with band energies (72 atoms, 3×3×3 k-mesh, with a search for the band edges over many further k-points): 56 s on 16 vCPUs (AMD EPYC)."]}}